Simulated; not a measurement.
{"subject": "Diffusion of one Ru adatom on Mo(110) with Sb in a quarter of its top layer", "series": ["Adatoms on Mo(110) with Sb in a quarter of its top layer, in which the adatom changes", "Ru adatoms on Mo(110), with a solute in a quarter of its top layer, in which the solute changes"], "substrate": "The cell has Mo₆₀Sb₄ and one adatom, in 10.89 × 10.89 Å at 109°, and is 22.2 Å high. It was cut from the bcc crystal (a = 3.143 Å in r²SCAN+rVV10), with close-packed rows along x, and its lowest 32 atoms are held. The added element's arrangement is a chosen model, p(2×2), and wasn't compared with others, such as mixed, clustered or misfitted ones. The clean slab was relaxed in each semilocal method, also from one random shake, which found nothing lower by over 0.02 eV. No other reconstruction was tried, whatever the real face does.", "method": {"r²SCAN+rVV10": "Plane-wave PAW in the DFT code, with a cutoff of 450 eV (the middle of a smooth one), 3 × 3 k-points centred on Γ, Gaussian smearing of 0.15 eV extrapolated to zero, and a dipole correction. Spin is collinear, with a free moment. Each site and saddle is converged to 0.03 eV/Å on DFT's own forces, and each saddle's DFT curvature along its path is negative or nearly zero, unless a doubt says otherwise. Forces had an SCF tolerance of 1e-6 eV an atom, which is looser than the default. Each energy had the default, and the program's search for lower electronic states.", "PBEsol": "Converged in the same way at its own lattice constant (-0.4%), with a cutoff of 420 eV. Its points began at r²SCAN+rVV10's, and it had no search of its own for other sites or paths.", "RPBE": "Converged in the same way at its own lattice constant (+1.0%), with a cutoff of 420 eV. Its points began at r²SCAN+rVV10's, and it had no search of its own for other sites or paths.", "search": "The learned potential PET-MAD-S v1.6.0, corrected to this case's 45 r²SCAN+rVV10 points, proposed the structures. From 14 unlike places it found 2 sites and traced 6 paths between sites, and 5 exchanges with one surface atom, of which DFT followed the lowest if it came within about 0.6 eV of the hops. Every energy here is DFT's, but which sites a saddle joins, and the stability of each point in other directions, rest on that corrected potential.", "left_out": "The energies have no zero-point or thermal part, and no spin–orbit coupling. The cell is neutral, and the surface has no defects but those named."}, "known_errors": ["No measurement on a strained, capped, alloyed or partly covered metal was compared. Against 87 measured barriers on flat faces, mostly of metals, r²SCAN+rVV10's median error is 26% (0.08 eV), more often too high than too low, which misses our mark of 20%. Between cases that share an adatom or a substrate and differ by over 0.1 eV, it has the right order in 169 of 186 pairs, with a mean error of 47% of the mean difference. The measurements have errors too, and those of different laboratories sometimes differ severalfold. On the 67 that all three have, the median errors are 25% in r²SCAN+rVV10, 26% in PBEsol and 19% in RPBE.", "Against 26 measured adsorption energies of metal atoms, nearly all on metals, r²SCAN+rVV10's median error is 26% (0.53 eV; always guessing the measured median gives 15%), and it binds too strongly in 21. That misses our mark of 10%.", "A harder search from other starts, begun on another potential, was made for 24 random cases of this sort. It changed none of 31 barriers by over 0.03 eV, and 2 more had a value in only one of the searches. Rearranged structures are only met by chance, and it met one over 0.1 eV below the usual search's lowest in 1 of those cases. In one its lowest site was 1.6 eV (20%) higher.", "In 15 random cases on flat metals, two more layers with a finer k-mesh and more vacuum changed barriers by a mean of 0.01 eV (2% of their mean size) and at most 0.03 eV, and adsorption energies by a mean of 0.04 eV (1% or less of their mean size) and at most 0.14 eV. In 1 case the larger cell gave no barrier. In one more the two cells' lowest sites were unlike structures, 2.8 eV apart.", "In 11 random cases on flat metals, a wider cell changed barriers by a mean of 0.01 eV (3% of their mean size) and at most 0.07 eV, and adsorption energies by a mean of 0.04 eV (1% of their mean size) and at most 0.11 eV. In one more the two cells' lowest sites were unlike structures, 1.1 eV apart."], "meanings": "An adsorption energy is from the clean slab and the free atom, and is negative where the atom binds. A barrier for hopping is the highest saddle on the lowest route that was found from the adatom's lowest site to a copy of it, less that site's energy. A structure counts as rearranged, and not as a site, if an atom of the slab has left its place, or if the adatom lies over 2 Å below where it would touch the slab from above (by covalent radii). In an exchange the adatom takes a surface atom's place, and that atom becomes the adatom. Its barrier also counts from the lowest site.", "doubts": ["Some of these results are doubtful; see the notes after them."], "energies_eV": {"barrier for hopping, in the easiest direction": {"r²SCAN+rVV10": 1.085, "PBEsol": 1.069, "RPBE": 1.013}, "barrier for exchange with a surface atom": {"r²SCAN+rVV10": 0.271, "PBEsol": 0.283, "RPBE": 0.247}, "adsorption energy": {"r²SCAN+rVV10": -5.203, "PBEsol": -6.175, "RPBE": -4.84}, "energy after an exchange, from the adatom's lowest site": {"r²SCAN+rVV10": -1.805}}, "agreement_between_methods": ["The barrier for hopping spans 0.072 eV among these 3 methods, or 7% of their mean size.", "The adsorption energy spans 1.335 eV among these 3 methods, or 25% of their mean size.", "Of the easiest hop and exchange, exchange is lower in r²SCAN+rVV10, PBEsol and RPBE.", "They agree on the sign of each energy that more than one of them gives."], "rates_per_second": {"about": "At 25, 100, 250 and 400 °C, for crossing one copy of that saddle from the site that its barrier counts from, by transition-state theory with no tunnelling or recrossing. Every method takes r²SCAN+rVV10's prefactors, which treat the adatom alone, on a held slab, as a quantum harmonic oscillator. The prefactors haven't been checked against measurements, and an error of 0.1 eV in a barrier changes a rate 49-fold at 25 °C and 5.6-fold at 400 °C.", "hopping, in the easiest direction": {"prefactor": "1.9e12, 1.9e12, 1.9e12, 1.9e12 (from vibrations of 2.2, 4.7 and 5.8 THz at the site, and 4.6 and 6.9 THz across the saddle)", "r²SCAN+rVV10": "8.7e-7, 4.3e-3, 6.8e1, 1.4e4", "PBEsol": "1.6e-6, 7.0e-3, 9.7e1, 1.9e4", "RPBE": "1.4e-5, 4.0e-2, 3.3e2, 5.0e4", "fastest_over_slowest": "16, 9.4, 4.9, 3.5"}, "exchange with a surface atom": {"prefactor": "1.9e12, 1.9e12, 1.9e12, 1.9e12 (assumed to be that for hopping in the easiest direction, so these rates may be tenfold off or more)", "r²SCAN+rVV10": "5.0e7, 4.2e8, 4.7e9, 1.8e10", "PBEsol": "3.1e7, 2.9e8, 3.6e9, 1.5e10", "RPBE": "1.3e8, 8.8e8, 8.0e9, 2.7e10", "fastest_over_slowest": "4.1, 3.1, 2.2, 1.9"}}, "routes_in_r²SCAN+rVV10": {"barrier for hopping, in the easiest direction": "Routes of this height span the whole plane. On the corrected potential one of them has 2 moves, of 3.0 and 2.4 Å, and advances by (5.4, 0.0) Å.", "barrier for exchange with a surface atom": "On the corrected potential the Sb atom that is pushed out ends 3.0 Å from where the adatom was."}, "sites_and_saddles_in_r²SCAN+rVV10": {"lowest site": {"nearest_neighbours_A": "1 Mo at 2.35, 1 Mo at 2.53, 1 Mo at 2.54, 1 Sb at 2.58", "height_over_the_clean_slab's_outermost_atom_A": 1.07, "most_displaced_atom_of_the_slab": "Sb, by 1.12 Å, with its neighbours 1 Ru at 2.58, 2 Mo at 2.76, 1 Mo at 2.79, 2 Mo at 3.12 Å", "adatom's_Bader_charge_e": -0.59, "adatom's_Hirshfeld_moment_muB": 0.0, "change_in_the_work_function_eV": -0.09, "atoms_around_the_adatom_A": "Ru 0.00 0.00 0.00; Mo 0.98 1.38 -1.63; Mo -1.86 0.72 -1.56; Mo 1.31 -1.51 -1.56; Sb -1.48 -2.10 -0.28; Mo -0.08 -0.11 -3.74; Mo 0.01 3.81 -1.61; Mo 3.60 1.27 -1.61"}, "saddle of the hop": {"energy_over_the_lowest_site_eV": 1.085, "place": "0.4 Å from a short bridge", "nearest_neighbours_A": "1 Mo at 2.18", "height_over_the_clean_slab's_outermost_atom_A": 1.33, "most_displaced_atom_of_the_slab": "Sb, by 0.47 Å", "adatom's_Bader_charge_e": -0.39, "adatom's_Hirshfeld_moment_muB": 0.0, "change_in_the_work_function_eV": -0.18, "adatom's_rough_share_of_the_motion_along_the_path": 0.92, "atoms_around_the_adatom_A": "Ru 0.00 0.00 0.00; Mo -1.10 0.01 -1.88; Sb 2.05 0.11 -1.44; Mo -0.01 -2.49 -1.84; Mo 0.86 2.59 -1.86; Mo -1.84 2.59 -1.86; Sb -3.65 0.02 -0.86; Mo -2.74 -2.45 -1.91; Mo 2.69 -2.53 -1.89"}, "saddle of the exchange": {"energy_over_the_lowest_site_eV": 0.271, "nearest_neighbours_A": "2 Mo at 2.41, 1 Mo at 2.45, 1 Sb at 2.56", "height_over_the_clean_slab's_outermost_atom_A": 0.72, "most_displaced_atom_of_the_slab": "Sb, by 1.59 Å, with its neighbours 1 Ru at 2.56, 1 Mo at 2.73, 2 Mo at 2.81 Å", "adatom's_Bader_charge_e": -0.63, "adatom's_Hirshfeld_moment_muB": 0.0, "change_in_the_work_function_eV": 0.07, "adatom's_rough_share_of_the_motion_along_the_path": 0.49, "atoms_around_the_adatom_A": "Ru 0.00 0.00 0.00; Mo -1.70 1.15 -1.27; Mo 1.65 -1.22 -1.27; Mo -1.23 -1.73 -1.23; Sb 1.46 2.07 0.41; Mo -0.10 -0.14 -3.33; Mo 3.55 1.18 -1.26; Mo -0.07 3.74 -1.26"}, "end of the exchange": {"energy_over_the_lowest_site_eV": -1.805, "nearest_neighbours_A": "1 Mo at 2.56, 1 Sb at 2.61, 2 Mo at 2.62, 1 Mo at 2.63, 2 Mo at 2.76, 2 Mo at 2.95, 1 Mo at 3.00", "height_over_the_clean_slab's_outermost_atom_A": -0.68, "most_displaced_atom_of_the_slab": "Sb, by 2.00 Å, with its neighbours 1 Ru at 2.61, 1 Mo at 2.78, 2 Mo at 2.97 Å", "place": "in the place of the atom that it pushed out", "adatom's_Bader_charge_e": -0.84, "adatom's_Hirshfeld_moment_muB": 0.0, "change_in_the_work_function_eV": 0.16, "atoms_around_the_adatom_A": "Ru 0.00 0.00 0.00; Mo -0.88 -1.25 -2.05; Sb 0.80 1.13 2.22; Mo -2.62 0.10 0.13; Mo 0.96 -2.43 0.14; Mo 0.99 1.40 -2.00; Mo -0.80 2.63 0.22; Mo 2.75 0.12 0.22; Mo 1.83 -1.18 -1.98; Mo -1.72 1.33 -1.98; Mo -1.73 -2.45 0.09; Mo 1.87 2.64 0.16"}, "other site 1": {"energy_over_the_lowest_site_eV": 0.165, "place": "0.2 Å from a long bridge (the lattice's own site)", "nearest_neighbours_A": "2 Mo at 2.41, 1 Mo at 2.66", "height_over_the_clean_slab's_outermost_atom_A": 1.16, "most_displaced_atom_of_the_slab": "Mo, by 0.17 Å", "adatom's_Bader_charge_e": -0.53, "adatom's_Hirshfeld_moment_muB": 0.66, "cell's_moment_muB": 0.83, "change_in_the_work_function_eV": -0.21, "atoms_around_the_adatom_A": "Ru 0.00 0.00 0.00; Mo -1.16 -1.29 -1.68; Mo 0.84 1.52 -1.67; Mo 1.68 -1.18 -1.69; Sb -2.01 1.43 -1.23; Mo -0.22 0.16 -3.81; Sb -0.22 -3.80 -1.06; Sb 3.52 1.48 -1.06"}}, "clean_surface": {"work_function_eV": {"r²SCAN+rVV10": 4.38, "PBEsol": 4.37, "RPBE": 4.13}, "top_layer's_d_band_centre_from_the_Fermi_level_eV": {"r²SCAN+rVV10": {"Mo": -0.26}}}, "free_atom": {"moment_muB": {"r²SCAN+rVV10": 4.0, "PBEsol": 4.0, "RPBE": 4.0}}, "notes_on_the_results": {"doubts": ["r²SCAN+rVV10 converged on a lower minimum than the one given, which the search's last paths don't include, so it may have missed a lower site.", "At the lowest site one of the slab's atoms has moved by 1.1 Å, so the adatom is partly embedded or the surface has buckled under it."]}, "run_times": ["r²SCAN+rVV10 relaxation of a bulk metal in the DFT code (1 atoms): 9 s on 8 vCPUs (AMD EPYC).", "r²SCAN+rVV10 relaxation of a clean slab (64 atoms): 667 s on 16 vCPUs (AMD EPYC).", "search for sites and paths on the learned potential PET-MAD-S v1.6.0 (65 atoms): 358 s on 8 vCPUs (AMD EPYC).", "r²SCAN+rVV10 single points that steer the search in the DFT code, 8 runs (65 atoms): 202 to 609 s each on 16 vCPUs (AMD EPYC, AMD EPYC 9755, Intel Xeon).", "search for sites and paths on the learned potential PET-MAD-S v1.6.0, corrected to the DFT points so far, 6 runs (65 atoms): 351 to 918 s each on 8 vCPUs (AMD EPYC).", "r²SCAN+rVV10 points that settle a minimum, and its search for lower states, in the DFT code, 3 runs (65 atoms): 589 to 1,014 s each on 16 vCPUs (AMD EPYC, Intel Xeon 6975P-C).", "r²SCAN+rVV10 points that settle a saddle, and its search for lower states, in the DFT code, 2 runs (65 atoms): 995 to 1,251 s each on 16 vCPUs (AMD EPYC).", "r²SCAN+rVV10 single point of a clean slab, with the search for lower states, in the DFT code (64 atoms): 907 s on 16 vCPUs (AMD EPYC).", "r²SCAN+rVV10 states of a free atom in the DFT code (1 atoms): 40 s on 8 vCPUs (AMD EPYC).", "r²SCAN+rVV10 single points for the adatom's vibrations in the DFT code, 2 runs (65 atoms): 228 to 305 s each on 16 vCPUs (AMD EPYC, AMD EPYC 9R45).", "PBEsol relaxation of a bulk metal in the DFT code (1 atoms): 7 s on 8 vCPUs (AMD EPYC).", "PBEsol relaxation of a clean slab, 2 runs (64 atoms): 40 to 296 s each on 16 vCPUs (AMD EPYC).", "PBEsol single point of a clean slab, with the search for lower states, in the DFT code (64 atoms): 336 s on 16 vCPUs (AMD EPYC).", "PBEsol states of a free atom in the DFT code (1 atoms): 14 s on 8 vCPUs (AMD EPYC).", "PBEsol points that settle a minimum, and its search for lower states, in the DFT code, 2 runs (65 atoms): 411 to 430 s each on 16 vCPUs (AMD EPYC, Intel Xeon).", "PBEsol points that settle a saddle, and its search for lower states, in the DFT code, 2 runs (65 atoms): 594 to 880 s each on 16 vCPUs (Intel Xeon, Intel Xeon 6975P-C).", "RPBE relaxation of a bulk metal in the DFT code (1 atoms): 7 s on 8 vCPUs (AMD EPYC).", "RPBE relaxation of a clean slab, 2 runs (64 atoms): 37 to 339 s each on 16 vCPUs (AMD EPYC).", "RPBE single point of a clean slab, with the search for lower states, in the DFT code (64 atoms): 314 s on 16 vCPUs (AMD EPYC).", "RPBE states of a free atom in the DFT code (1 atoms): 16 s on 8 vCPUs (AMD EPYC).", "RPBE points that settle a minimum, and its search for lower states, in the DFT code, 2 runs (65 atoms): 430 to 539 s each on 16 vCPUs (AMD EPYC, Intel Xeon).", "RPBE points that settle a saddle, and its search for lower states, in the DFT code, 2 runs (65 atoms): 963 to 1,067 s each on 16 vCPUs (AMD EPYC 9755, Intel Xeon).", "r²SCAN+rVV10 points that settle a minimum, and its search for lower states, in the DFT code (65 atoms): 65 s on one H100."]}